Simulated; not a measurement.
{"material": "Lu3Pt4", "space_group": "R-3 (148)", "method": "Plane-wave PAW DFT in our DFT code, on a perfect, fully ordered crystal, which may really be disordered, or stable only at another pressure or temperature. The main method, r²SCAN, relaxed it at 0 K within its space group, and searched its primitive cell for a lower electronic or magnetic state. Its Fermi surface is in r²SCAN, PBEsol, LAK (the meta-GGA of Lebeda, Aschebrock and Kümmel), HSE06 and r²SCAN with spin–orbit coupling, all from that structure and any moments, with no further search. Spin–orbit coupling is left out unless it's named. The interpolated bands were cut into sheets at a row of energies, for a thermal mean at 295 K, and Chambers's formula was summed over the electrons' semiclassical orbits on them, without magnetic breakdown. Except in any section on phonons, the scattering isn't calculated. Every state is assumed to have either the same mean free path λ or the same relaxation time, whose size then cancels from the weak-field Hall coefficient. In r²SCAN, LAK and r²SCAN with spin–orbit coupling the sheets are the program's coarser ones, since the run with the usual ones failed. The Hall tensors for assumed scattering in r²SCAN, LAK and r²SCAN with spin–orbit coupling, at 295 K, and any bands' parts of them, come instead from further runs, in which our own code summed the weak-field limit of Chambers's formula over the sheets' triangles, with no orbits. Those sheets were cut at the usual accuracy.", "definitions": "The Hall tensor R is that of E = (R B) × J, and is negative for electrons. Its mean is a third of its trace. The Hall density is 1/|eR|, from that mean, and counts the carriers only for a single round pocket. ρλ is the resistivity times an equal path, and its mean is that of the mean conductivity. The Hall mobility is the size of the mean R over the mean resistivity, so in an anisotropic metal it mixes directions. It's left out where the anisotropy is extreme, or puts it above the mobility for every choice of axes. The ballistic conductance is per area of the named plane. x lies along a, y in the plane of a and b, and z at right angles to both.", "tests": "Our tests, as shares of a Hall tensor's largest component (or of 0.5e-10 m³/C, if that is more), for assumed scattering: in the main method, finer meshes and sheets moved about 4,000 metals' tensors at 0 K by a median 0.3%, about one in 100 by over 10%, and the worst by 56%. Our own sum over the triangles stands in for the orbits where the usual sheets failed, where ρλ differs over tenfold between directions, or where the tensors at 0 and 295 K lie very far apart. In PBEsol, VASP with BoltzTraP2 repeated 131 cells of up to 8 atoms within a median 2.5% for equal paths and 5% for equal times, though a tenth were over about 20% off, and the worst 73%. The finer settings moved the mean transverse magnetoresistance at 100 T nm by a median 0.3% of itself and up to 20%, where it's over 0.001%. HSE06's k-mesh is twice as coarse as the others', and neither it nor the phonons' meshes were tested.", "lab_check": "Our Hall coefficients missed their lab check, which was fixed beforehand for equal paths. In 15 nonmagnetic compounds at room temperature, two of them silicides and none an aluminide, the main method's differed from the measured ones by a median 59%, with one sign wrong, and 5 of 14 elements' signs were wrong too. For equal times the compounds' differed by 57%, with no sign wrong. With the phonons' own scattering they differed by 39%, with no sign wrong, in the 14 that gave a value. Most of the measurements are of films or were read off figures, and three doubtful ones were left out. Other studies of three of our worst misses, which we looked for only afterwards, differ from those used by up to tenfold and lie nearer to ours, so these figures may overstate our errors up to twofold.", "series": ["The Lu–Pt system: Hall coefficients"], "doubts": ["Some of these results are doubtful; see the notes after them."], "with_the_phonons'_scattering": "Its phonons weren't calculated, so its stability is unchecked too.", "Hall_coefficient_at_295_K_for_assumed_scattering_1e-10_m3_C": {"r²SCAN": {"equal_mean_free_paths": {"field along a": 2.86, "field along c": -1.27, "mean": 1.48}, "equal_relaxation_times": {"field along a": -0.412, "field along c": -2.98, "mean": -1.27}}, "PBEsol": {"equal_mean_free_paths": {"field along a": 3.0, "field along c": -0.529, "mean": 1.83}, "equal_relaxation_times": {"field along a": -0.339, "field along c": -2.47, "mean": -1.05}}, "LAK": {"equal_mean_free_paths": {"field along a": 2.69, "field along c": -2.52, "mean": 0.951}, "equal_relaxation_times": {"field along a": -0.376, "field along c": -3.65, "mean": -1.47}}, "HSE06": {"equal_mean_free_paths": {"field along a": 3.66, "field along c": 0.906, "mean": 2.74}, "equal_relaxation_times": {"field along a": -0.74, "field along c": -2.26, "mean": -1.25}}, "r²SCAN with spin–orbit coupling": {"equal_mean_free_paths": {"field along a": 2.28, "field along c": -2.37, "mean": 0.729}, "equal_relaxation_times": {"field along a": -1.38, "field along c": -5.14, "mean": -2.63}}}, "its_mean_for_equal_paths": {"sign": "All 5 methods with a value have it positive, though they share that assumption.", "range_across_methods_1e-10_m3_C": 2.01, "as_percent_of_their_mean_size": 130.0, "equal_times_give_the_opposite_sign_in": ["r²SCAN", "PBEsol", "LAK", "HSE06", "r²SCAN with spin–orbit coupling"]}, "by_band_in_r²SCAN_for_equal_paths": {"about": "The bands near the Fermi level, upwards in energy, but for those with next to no part. Two that a screw axis sticks together on a face of the zone count as one.", "bands": [{"percent_of_the_conductivity": 14.1, "part_of_the_mean_Hall_coefficient_1e-10_m3_C": 2.56}, {"percent_of_the_conductivity": 37.4, "part_of_the_mean_Hall_coefficient_1e-10_m3_C": 4.3}, {"percent_of_the_conductivity": 48.3, "part_of_the_mean_Hall_coefficient_1e-10_m3_C": -5.25}, {"percent_of_the_conductivity": 0.2, "part_of_the_mean_Hall_coefficient_1e-10_m3_C": -0.121}, {"percent_of_the_conductivity": 0.0, "part_of_the_mean_Hall_coefficient_1e-10_m3_C": -0.006}]}, "magnetoresistance": {"about": "The rise of the resistivity in a field, in % and to no finer than 0.001, for equal paths. It depends only on the field times the path. A mean is over fields and currents along x, y and z. These values have no lab check.", "transverse_mean": {"r²SCAN": {"100 T nm": 2.7, "1000 T nm": 59.0}, "PBEsol": {"100 T nm": 2.8, "1000 T nm": 60.0}, "LAK": {"100 T nm": 2.7, "1000 T nm": 59.0}, "HSE06": {"100 T nm": 2.7, "1000 T nm": 61.0}, "r²SCAN with spin–orbit coupling": {"100 T nm": 2.4, "1000 T nm": 58.0}}, "longitudinal_mean": {"r²SCAN": {"100 T nm": 1.4, "1000 T nm": 25.0}, "PBEsol": {"100 T nm": 1.5, "1000 T nm": 26.0}, "LAK": {"100 T nm": 1.4, "1000 T nm": 25.0}, "HSE06": {"100 T nm": 1.5, "1000 T nm": 26.0}, "r²SCAN with spin–orbit coupling": {"100 T nm": 1.2, "1000 T nm": 23.0}}, "in_r²SCAN_at_100_T_nm": {"field along x": {"current along x": 1.5, "current along y": 2.9, "current along z": 2.4}, "field along y": {"current along x": 2.9, "current along y": 1.5, "current along z": 2.4}, "field along z": {"current along x": 2.9, "current along y": 2.9, "current along z": 1.2}}}, "Fermi_surface": {"r²SCAN": {"rho_lambda_1e-16_ohm_m2": {"along a": 25.9, "along c": 22.3, "mean": 24.6}, "mean_speed_1e5_m_s": 5.16, "ballistic_conductance_1e15_S_m2": {"(0001)": 0.322, "(10-10)": 0.295, "(11-20)": 0.296, "(10-11)": 0.319}}, "PBEsol": {"rho_lambda_1e-16_ohm_m2": {"along a": 26.0, "along c": 22.0, "mean": 24.5}, "mean_speed_1e5_m_s": 4.89, "ballistic_conductance_1e15_S_m2": {"(0001)": 0.325, "(10-10)": 0.295, "(11-20)": 0.296, "(10-11)": 0.322}}, "LAK": {"rho_lambda_1e-16_ohm_m2": {"along a": 25.8, "along c": 22.7, "mean": 24.7}, "mean_speed_1e5_m_s": 5.33, "ballistic_conductance_1e15_S_m2": {"(0001)": 0.317, "(10-10)": 0.295, "(11-20)": 0.296, "(10-11)": 0.315}}, "HSE06": {"rho_lambda_1e-16_ohm_m2": {"along a": 25.0, "along c": 23.2, "mean": 24.4}, "mean_speed_1e5_m_s": 5.89, "ballistic_conductance_1e15_S_m2": {"(0001)": 0.315, "(10-10)": 0.303, "(11-20)": 0.304, "(10-11)": 0.315}}, "r²SCAN with spin–orbit coupling": {"rho_lambda_1e-16_ohm_m2": {"along a": 27.8, "along c": 24.6, "mean": 26.7}, "mean_speed_1e5_m_s": 4.63, "ballistic_conductance_1e15_S_m2": {"(0001)": 0.293, "(10-10)": 0.273, "(11-20)": 0.275, "(10-11)": 0.292}}}, "at_0_K": {"Hall_coefficient_1e-10_m3_C": {"r²SCAN": {"equal_mean_free_paths": {"field along a": 3.67, "field along c": 0.706, "mean": 2.69}, "equal_relaxation_times": {"field along a": -0.263, "field along c": -3.04, "mean": -1.19}}}, "largest_change_of_a_component_with_finer_meshes_and_sheets_in_r²SCAN": {"equal_mean_free_paths": {"1e-10_m3_C": 0.011, "percent_of_the_largest_component": 0.3}, "equal_relaxation_times": {"1e-10_m3_C": 0.008, "percent_of_the_largest_component": 0.3}}}, "copper_calculated_likewise": {"Hall_coefficient_at_295_K_1e-10_m3_C": {"with_the_phonons'_scattering": {"r²SCAN": -0.399, "PBEsol": -0.389, "RPBE": -0.477}, "equal_mean_free_paths": {"r²SCAN": -0.357, "PBEsol": -0.358, "LAK": -0.35, "HSE06": -0.375}, "equal_relaxation_times": {"r²SCAN": -0.452, "PBEsol": -0.453, "LAK": -0.444, "HSE06": -0.472}}, "transverse_magnetoresistance_at_100_T_nm_percent": {"r²SCAN": 0.027, "PBEsol": 0.027, "LAK": 0.027, "HSE06": 0.028}}, "structure_in_r²SCAN": {"conventional_cell": {"lengths_A": [12.8844, 12.8844, 5.6368], "angles_deg": [90.0, 90.0, 120.0]}, "primitive_vectors_A": [[6.4422, 3.7194, 1.8789], [-6.4422, 3.7194, 1.8789], [0.0, -7.4388, 1.8789]], "fractional_sites": [["Lu", 0.2783, 0.4049, 0.0248], ["Lu", 0.0248, 0.2783, 0.4049], ["Lu", 0.4049, 0.0248, 0.2783], ["Lu", 0.7217, 0.5951, 0.9752], ["Lu", 0.9752, 0.7217, 0.5951], ["Lu", 0.5951, 0.9752, 0.7217], ["Pt", 0.0, 0.0, 0.0], ["Pt", 0.5, 0.5, 0.5], ["Pt", 0.7714, 0.9374, 0.4501], ["Pt", 0.4501, 0.7714, 0.9374], ["Pt", 0.9374, 0.4501, 0.7714], ["Pt", 0.2286, 0.0626, 0.5499], ["Pt", 0.5499, 0.2286, 0.0626], ["Pt", 0.0626, 0.5499, 0.2286]]}, "notes_on_the_results": {"doubts": ["In HSE06 the program warned of a possible lower state, with a gap or unpaired spins, though true metals can get that warning too. None was searched for.", "The mean Hall coefficient's sign depends on the scattering: r²SCAN's for equal paths is the opposite of that for equal times, and so may be wrong.", "In r²SCAN its bands' parts of the mean Hall coefficient for equal paths nearly cancel, so unequal scattering could change even its sign."]}, "run_times": ["relaxation of the crystal in our DFT code, with no result as it ran out of memory: 852 s on 32 vCPUs (Intel Xeon).", "r²SCAN relaxation of the crystal, with a search for lower electronic states, in our DFT code (14 atoms): 84 s on one H100.", "r²SCAN Fermi sheets at 295 K, with their orbits in a magnetic field, in our DFT code, in which at least one calculation stopped for want of memory: 424 s on 16 vCPUs (Intel Xeon).", "r²SCAN Fermi sheets at 295 K, with their orbits in a magnetic field, in our DFT code (14 atoms): 256 s on 16 vCPUs (AMD EPYC 9755).", "r²SCAN Fermi sheets at 0 K, with their orbits in a magnetic field, in our DFT code, 2 runs (14 atoms): 122 to 601 s each on 16 vCPUs (AMD EPYC, Intel Xeon).", "PBEsol Fermi sheets at 295 K, with their orbits in a magnetic field, in our DFT code (14 atoms): 487 s on 16 vCPUs (AMD EPYC).", "LAK Fermi sheets at 295 K, with their orbits in a magnetic field, in our DFT code, in which at least one calculation stopped for want of memory: 802 s on 16 vCPUs (Intel Xeon).", "LAK Fermi sheets at 295 K, with their orbits in a magnetic field, in our DFT code (14 atoms): 100 s on 16 vCPUs (AMD EPYC).", "HSE06 Fermi sheets at 295 K, with their orbits in a magnetic field, in our DFT code (14 atoms): 1,160 s on 16 vCPUs (Intel Xeon).", "r²SCAN with spin–orbit coupling Fermi sheets at 295 K, with their orbits in a magnetic field, in our DFT code, in which at least one calculation stopped for want of memory, 2 runs: 329 to 655 s each on 16 vCPUs (AMD EPYC, Intel Xeon).", "r²SCAN with spin–orbit coupling Fermi sheets at 295 K, with their orbits in a magnetic field, in our DFT code (14 atoms): 238 s on 32 vCPUs (Intel Xeon).", "r²SCAN Fermi sheets at 295 K, for the sum over their triangles, in our DFT code (14 atoms): 1,227 s on 16 vCPUs (Intel Xeon).", "LAK Fermi sheets at 295 K, for the sum over their triangles, in our DFT code (14 atoms): 1,284 s on 16 vCPUs (AMD EPYC).", "r²SCAN with spin–orbit coupling Fermi sheets at 295 K, for the sum over their triangles, in our DFT code, in which at least one calculation stopped for want of memory: 352 s on 16 vCPUs (AMD EPYC 9755).", "r²SCAN with spin–orbit coupling Fermi sheets at 295 K, for the sum over their triangles, in our DFT code, in which at least one calculation stopped for want of memory (14 atoms): 442 s on 32 vCPUs (AMD EPYC).", "r²SCAN with spin–orbit coupling Fermi sheets at 295 K, for the sum over their triangles, in our DFT code (14 atoms): 2,326 s on 32 vCPUs (AMD EPYC)."]}